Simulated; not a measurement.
{"material": "RbAu3Ga2", "space_group": "Pnma (62)", "method": "Plane-wave PAW DFT in our DFT code, on a perfect, fully ordered crystal, which may really be disordered, or stable only at another pressure or temperature. The main method, r²SCAN, relaxed it at 0 K within its space group, and searched its primitive cell for a lower electronic or magnetic state. Its Fermi surface is in r²SCAN, PBEsol, LAK (the meta-GGA of Lebeda, Aschebrock and Kümmel), HSE06 and r²SCAN with spin–orbit coupling, all from that structure and any moments, with no further search. Spin–orbit coupling is left out unless it's named. The interpolated bands were cut into sheets at a row of energies, for a thermal mean at 295 K, and Chambers's formula was summed over the electrons' semiclassical orbits on them, without magnetic breakdown. Except in any section on phonons, the scattering isn't calculated. Every state is assumed to have either the same mean free path λ or the same relaxation time, whose size then cancels from the weak-field Hall coefficient. In r²SCAN, PBEsol and r²SCAN with spin–orbit coupling the sheets are the program's coarser ones, since the run with the usual ones failed. The Hall tensors for assumed scattering in r²SCAN, PBEsol and r²SCAN with spin–orbit coupling, at 295 K, and any bands' parts of them, come instead from further runs, in which our own code summed the weak-field limit of Chambers's formula over the sheets' triangles, with no orbits. Those sheets were cut at the usual accuracy, though in PBEsol and r²SCAN with spin–orbit coupling without the program's optional refinement.", "definitions": "The Hall tensor R is that of E = (R B) × J, and is negative for electrons. Its mean is a third of its trace. The Hall density is 1/|eR|, from that mean, and counts the carriers only for a single round pocket. ρλ is the resistivity times an equal path, and its mean is that of the mean conductivity. The Hall mobility is the size of the mean R over the mean resistivity, so in an anisotropic metal it mixes directions. It's left out where the anisotropy is extreme, or puts it above the mobility for every choice of axes. The ballistic conductance is per area of the named plane. x lies along a, y in the plane of a and b, and z at right angles to both.", "tests": "Our tests, as shares of a Hall tensor's largest component (or of 0.5e-10 m³/C, if that is more), for assumed scattering: in the main method, finer meshes and sheets moved about 4,000 metals' tensors at 0 K by a median 0.3%, about one in 100 by over 10%, and the worst by 56%. Our own sum over the triangles stands in for the orbits where the usual sheets failed, where ρλ differs over tenfold between directions, or where the tensors at 0 and 295 K lie very far apart. In PBEsol, VASP with BoltzTraP2 repeated 131 cells of up to 8 atoms within a median 2.5% for equal paths and 5% for equal times, though a tenth were over about 20% off, and the worst 73%. The finer settings moved the mean transverse magnetoresistance at 100 T nm by a median 0.3% of itself and up to 20%, where it's over 0.001%. HSE06's k-mesh is twice as coarse as the others', and neither it nor the phonons' meshes were tested.", "lab_check": "Our Hall coefficients missed their lab check, which was fixed beforehand for equal paths. In 15 nonmagnetic compounds at room temperature, two of them silicides and none an aluminide, the main method's differed from the measured ones by a median 59%, with one sign wrong, and 5 of 14 elements' signs were wrong too. For equal times the compounds' differed by 57%, with no sign wrong. With the phonons' own scattering they differed by 39%, with no sign wrong, in the 14 that gave a value. Most of the measurements are of films or were read off figures, and three doubtful ones were left out. Other studies of three of our worst misses, which we looked for only afterwards, differ from those used by up to tenfold and lie nearer to ours, so these figures may overstate our errors up to twofold.", "doubts": ["Some of these results are doubtful; see the notes after them."], "with_the_phonons'_scattering": "Its phonons weren't calculated, so its stability is unchecked too.", "Hall_coefficient_at_295_K_for_assumed_scattering_1e-10_m3_C": {"r²SCAN": {"equal_mean_free_paths": {"field along a": -13.1, "field along b": 22.8, "field along c": 4.28, "mean": 4.68}, "equal_relaxation_times": {"field along a": -5.62, "field along b": 21.1, "field along c": 5.11, "mean": 6.88}}, "PBEsol": {"equal_mean_free_paths": {"field along a": -9.76, "field along b": 24.1, "field along c": 1.76, "mean": 5.36}, "equal_relaxation_times": {"field along a": -1.27, "field along b": 22.8, "field along c": 3.89, "mean": 8.47}}, "LAK": {"equal_mean_free_paths": {"field along a": -15.7, "field along b": 20.2, "field along c": 9.12, "mean": 4.53}, "equal_relaxation_times": {"field along a": -10.9, "field along b": 19.5, "field along c": 7.46, "mean": 5.37}}, "HSE06": {"equal_mean_free_paths": {"field along a": -14.1, "field along b": 21.6, "field along c": 6.13, "mean": 4.54}, "equal_relaxation_times": {"field along a": -7.88, "field along b": 19.7, "field along c": 6.34, "mean": 6.04}}, "r²SCAN with spin–orbit coupling": {"equal_mean_free_paths": {"field along a": -8.43, "field along b": 25.7, "field along c": 2.28, "mean": 6.5}, "equal_relaxation_times": {"field along a": -1.62, "field along b": 25.1, "field along c": 5.12, "mean": 9.55}}}, "its_mean_for_equal_paths": {"sign": "All 5 methods with a value have it positive, though they share that assumption.", "range_across_methods_1e-10_m3_C": 1.97, "as_percent_of_their_mean_size": 38.0}, "from_that_mean": {"r²SCAN": {"sign": "as of holes", "Hall_density_1e22_per_cm3": 1.33, "Hall_density_per_atom": 0.296, "Hall_mobility_for_each_nm_of_path_cm2_V_s": 1.52}, "PBEsol": {"sign": "as of holes", "Hall_density_1e22_per_cm3": 1.17, "Hall_density_per_atom": 0.259, "Hall_mobility_for_each_nm_of_path_cm2_V_s": 1.76}, "LAK": {"sign": "as of holes", "Hall_density_1e22_per_cm3": 1.38, "Hall_density_per_atom": 0.306, "Hall_mobility_for_each_nm_of_path_cm2_V_s": 1.44}, "HSE06": {"sign": "as of holes", "Hall_density_1e22_per_cm3": 1.37, "Hall_density_per_atom": 0.305, "Hall_mobility_for_each_nm_of_path_cm2_V_s": 1.49}, "r²SCAN with spin–orbit coupling": {"sign": "as of holes", "Hall_density_1e22_per_cm3": 0.96, "Hall_density_per_atom": 0.213, "Hall_mobility_for_each_nm_of_path_cm2_V_s": 1.99}}, "by_band_in_r²SCAN_for_equal_paths": {"about": "The bands near the Fermi level, upwards in energy, but for those with next to no part. Two that a screw axis sticks together on a face of the zone count as one.", "bands": [{"percent_of_the_conductivity": 0.1, "part_of_the_mean_Hall_coefficient_1e-10_m3_C": 0.115}, {"percent_of_the_conductivity": 47.4, "part_of_the_mean_Hall_coefficient_1e-10_m3_C": 13.8}, {"percent_of_the_conductivity": 52.5, "part_of_the_mean_Hall_coefficient_1e-10_m3_C": -9.23}]}, "magnetoresistance": {"about": "The rise of the resistivity in a field, in % and to no finer than 0.001, for equal paths. It depends only on the field times the path. A mean is over fields and currents along x, y and z. These values have no lab check.", "transverse_mean": {"r²SCAN": {"100 T nm": 3.3, "1000 T nm": 73.0}, "PBEsol": {"100 T nm": 3.6, "1000 T nm": 80.0}, "LAK": {"100 T nm": 3.1, "1000 T nm": 67.0}, "HSE06": {"100 T nm": 3.0, "1000 T nm": 66.0}, "r²SCAN with spin–orbit coupling": {"100 T nm": 2.8, "1000 T nm": 72.0}}, "longitudinal_mean": {"r²SCAN": {"100 T nm": 2.0, "1000 T nm": 27.0}, "PBEsol": {"100 T nm": 2.1, "1000 T nm": 28.0}, "LAK": {"100 T nm": 1.9, "1000 T nm": 27.0}, "HSE06": {"100 T nm": 1.8, "1000 T nm": 26.0}, "r²SCAN with spin–orbit coupling": {"100 T nm": 1.4, "1000 T nm": 19.0}}, "in_r²SCAN_at_100_T_nm": {"field along x": {"current along x": 1.9, "current along y": 2.4, "current along z": 4.5}, "field along y": {"current along x": 2.3, "current along y": 0.88, "current along z": 3.1}, "field along z": {"current along x": 5.2, "current along y": 2.4, "current along z": 3.2}}}, "Fermi_surface": {"r²SCAN": {"rho_lambda_1e-16_ohm_m2": {"along a": 34.2, "along b": 19.7, "along c": 57.6, "mean": 30.8}, "mean_speed_1e5_m_s": 5.55, "ballistic_conductance_1e15_S_m2": {"(001)": 0.168, "(100)": 0.215, "(010)": 0.317, "(110)": 0.311, "(101)": 0.18, "(011)": 0.268, "(111)": 0.267}}, "PBEsol": {"rho_lambda_1e-16_ohm_m2": {"along a": 33.6, "along b": 19.9, "along c": 53.6, "mean": 30.4}, "mean_speed_1e5_m_s": 5.36, "ballistic_conductance_1e15_S_m2": {"(001)": 0.176, "(100)": 0.219, "(010)": 0.315, "(110)": 0.311, "(101)": 0.185, "(011)": 0.27, "(111)": 0.269}}, "LAK": {"rho_lambda_1e-16_ohm_m2": {"along a": 35.8, "along b": 19.5, "along c": 60.5, "mean": 31.3}, "mean_speed_1e5_m_s": 5.62, "ballistic_conductance_1e15_S_m2": {"(001)": 0.162, "(100)": 0.207, "(010)": 0.318, "(110)": 0.311, "(101)": 0.175, "(011)": 0.267, "(111)": 0.266}}, "HSE06": {"rho_lambda_1e-16_ohm_m2": {"along a": 35.3, "along b": 18.8, "along c": 60.2, "mean": 30.6}, "mean_speed_1e5_m_s": 6.15, "ballistic_conductance_1e15_S_m2": {"(001)": 0.164, "(100)": 0.209, "(010)": 0.328, "(110)": 0.321, "(101)": 0.176, "(011)": 0.275, "(111)": 0.273}}, "r²SCAN with spin–orbit coupling": {"rho_lambda_1e-16_ohm_m2": {"along a": 36.8, "along b": 20.1, "along c": 66.7, "mean": 32.6}, "mean_speed_1e5_m_s": 4.95, "ballistic_conductance_1e15_S_m2": {"(001)": 0.148, "(100)": 0.198, "(010)": 0.304, "(110)": 0.3, "(101)": 0.164, "(011)": 0.258, "(111)": 0.257}}}, "at_0_K": {"Hall_coefficient_1e-10_m3_C": {"r²SCAN": {"equal_mean_free_paths": {"field along a": -15.6, "field along b": 24.3, "field along c": 5.83, "mean": 4.83}, "equal_relaxation_times": {"field along a": -6.06, "field along b": 21.6, "field along c": 5.48, "mean": 7.02}}}, "largest_change_of_a_component_with_finer_meshes_and_sheets_in_r²SCAN": {"equal_mean_free_paths": {"1e-10_m3_C": 0.024, "percent_of_the_largest_component": 0.1}, "equal_relaxation_times": {"1e-10_m3_C": 0.046, "percent_of_the_largest_component": 0.2}}}, "copper_calculated_likewise": {"Hall_coefficient_at_295_K_1e-10_m3_C": {"with_the_phonons'_scattering": {"r²SCAN": -0.399, "PBEsol": -0.389, "RPBE": -0.477}, "equal_mean_free_paths": {"r²SCAN": -0.357, "PBEsol": -0.358, "LAK": -0.35, "HSE06": -0.375}, "equal_relaxation_times": {"r²SCAN": -0.452, "PBEsol": -0.453, "LAK": -0.444, "HSE06": -0.472}}, "transverse_magnetoresistance_at_100_T_nm_percent": {"r²SCAN": 0.027, "PBEsol": 0.027, "LAK": 0.027, "HSE06": 0.028}}, "structure_in_r²SCAN": {"conventional_cell": {"lengths_A": [13.4362, 5.6307, 7.0409], "angles_deg": [90.0, 90.0, 90.0]}, "primitive_vectors_A": [[13.4362, 0.0, 0.0], [0.0, 5.6307, 0.0], [0.0, 0.0, 7.0409]], "fractional_sites": [["Rb", 0.0729, 0.25, 0.0996], ["Rb", 0.4271, 0.75, 0.5996], ["Rb", 0.9271, 0.75, 0.9004], ["Rb", 0.5729, 0.25, 0.4004], ["Au", 0.2851, 0.25, 0.3902], ["Au", 0.2149, 0.75, 0.8902], ["Au", 0.7149, 0.75, 0.6098], ["Au", 0.7851, 0.25, 0.1098], ["Au", 0.2897, 0.25, 0.8001], ["Au", 0.2103, 0.75, 0.3001], ["Au", 0.7103, 0.75, 0.1999], ["Au", 0.7897, 0.25, 0.6999], ["Au", 0.4949, 0.25, 0.922], ["Au", 0.0051, 0.75, 0.422], ["Au", 0.5051, 0.75, 0.078], ["Au", 0.9949, 0.25, 0.578], ["Ga", 0.1539, 0.502, 0.6036], ["Ga", 0.3461, 0.498, 0.1036], ["Ga", 0.8461, 0.002, 0.3964], ["Ga", 0.6539, 0.998, 0.8964], ["Ga", 0.8461, 0.498, 0.3964], ["Ga", 0.6539, 0.502, 0.8964], ["Ga", 0.1539, 0.998, 0.6036], ["Ga", 0.3461, 0.002, 0.1036]]}, "notes_on_the_results": {"doubts": ["In r²SCAN its bands' parts of the mean Hall coefficient for equal paths nearly cancel, so unequal scattering could change even its sign.", "In r²SCAN its ρλ differs 2.9-fold between directions, so a polycrystal's Hall coefficient can lie far from this mean."]}, "run_times": ["r²SCAN relaxation of the crystal, with a search for lower electronic states, in our DFT code (24 atoms): 378 s on 32 vCPUs (AMD EPYC).", "r²SCAN Fermi sheets at 295 K, with their orbits in a magnetic field, in our DFT code, in which at least one calculation stopped for want of memory: 681 s on 16 vCPUs (Intel Xeon).", "r²SCAN Fermi sheets at 295 K, with their orbits in a magnetic field, in our DFT code (24 atoms): 164 s on 16 vCPUs (Intel Xeon).", "r²SCAN Fermi sheets at 0 K, with their orbits in a magnetic field, in our DFT code, 2 runs (24 atoms): 128 to 198 s each on 16 vCPUs (Intel Xeon).", "PBEsol Fermi sheets at 295 K, with their orbits in a magnetic field, in our DFT code, in which at least one calculation stopped for want of memory: 510 s on 16 vCPUs (AMD EPYC).", "PBEsol Fermi sheets at 295 K, with their orbits in a magnetic field, in our DFT code (24 atoms): 128 s on 16 vCPUs (AMD EPYC).", "LAK Fermi sheets at 295 K, with their orbits in a magnetic field, in our DFT code (24 atoms): 1,045 s on 16 vCPUs (Intel Xeon).", "HSE06 Fermi sheets at 295 K, with their orbits in a magnetic field, in our DFT code (24 atoms): 800 s on 16 vCPUs (AMD EPYC).", "r²SCAN with spin–orbit coupling Fermi sheets at 295 K, with their orbits in a magnetic field, in our DFT code, in which at least one calculation stopped for want of memory: 958 s on 16 vCPUs (Intel Xeon).", "r²SCAN with spin–orbit coupling Fermi sheets at 295 K, with their orbits in a magnetic field, in our DFT code (24 atoms): 200 s on 16 vCPUs (AMD EPYC).", "r²SCAN Fermi sheets at 295 K, for the sum over their triangles, in our DFT code (24 atoms): 1,140 s on 16 vCPUs (Intel Xeon).", "PBEsol Fermi sheets at 295 K, for the sum over their triangles, in our DFT code (24 atoms): 259 s on 16 vCPUs (Intel Xeon).", "r²SCAN with spin–orbit coupling Fermi sheets at 295 K, for the sum over their triangles, in our DFT code (24 atoms): 359 s on 16 vCPUs (AMD EPYC)."]}